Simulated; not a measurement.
{"formula": "Sc2O2S", "space_group": "P6_3/mmc", "property": "effective masses", "method": {"name": "r²SCAN without spin–orbit coupling or phonons, as the bare bands' conductivity masses, averaged over each edge's carriers at 300 K", "program": "The DFT code and BoltzTraP2 26.3.1", "known_error": "In our tests against HSE06 with spin–orbit coupling, r²SCAN's mean masses were 8% off for the electrons of 12 semiconductors and 13% off for the holes of nine, which were mostly too light."}, "notes": ["A carrier's mass is the harmonic mean over directions.", "The distance to the next band is the least at one k-point, among the states within 0.1 eV of the edge.", "The remaining notes are on the crystal's structure and ground state.", "The gap in r²SCAN is typically 20 to 30% too narrow, by our tests."], "values": {"electron_mass_mₑ": 0.83, "electron_masses_by_direction_mₑ": {"in the ab plane": 0.72, "along c": 1.2}, "electron_density_of_states_mass_mₑ": 1.3, "effective_density_of_conduction_states_at_300_K_per_cm3": 3.8e+19, "conduction_bottom_at": "K", "distance_to_the_next_conduction_band_eV": 0.23, "hole_mass_mₑ": 1.0, "hole_masses_by_direction_mₑ": {"in the ab plane": 0.74, "along c": 6.2}, "hole_density_of_states_mass_mₑ": 2.4, "effective_density_of_valence_states_at_300_K_per_cm3": 9.2e+19, "valence_top_at": "Γ", "distance_to_the_next_valence_band_eV": 0.0}, "structure": {"cell": {"a": 3.528, "c": 12.544}, "sites": [["Sc", "4f", "1/3", "2/3", 0.1066], ["O", "4f", "1/3", "2/3", 0.5652], ["S", "2b", 0, 0, 0.25]], "relaxed_in": "r²SCAN", "starting_structure": "a measured one from the Crystallography Open Database"}, "ground_state": {"method": "r²SCAN", "program": "dft", "energy_above_hull_meV_per_atom": 0, "magnetic_order": "none"}, "notes_on_the_results": {"notes": ["Two bands meet at the valence top."]}, "run_times": {"this_property": ["r²SCAN single point with band energies, 4 runs (10 atoms, 98 k-points): from 3 s (bands at 24 k-points) to 5 s (bands at 121 k-points) on 4 vCPUs (AMD EPYC), summing to 17 s.", "r²SCAN single point with band energies, 2 runs (10 atoms, 98 k-points, bands at 320 k-points): 5 to 9 s each on 16 vCPUs (AMD EPYC).", "BoltzTraP2, band interpolation and Boltzmann transport (10 atoms, 6 bands, 277 irreducible k-points): 28 s on 4 vCPUs (Intel Xeon).", "Together these used 6.7 vCPU-minutes."]}}